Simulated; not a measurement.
{"formula": "MgRuGe", "space_group": "I4mm", "property": "Bader charges", "method": {"name": "r²SCAN, with Bader's analysis of the density", "program": "our DFT code", "known_error": "In our tests on over 100 crystals, our DFT code's and VASP's mean charges of an element differed by 0.01 e in the median, and by about 0.3 e at most, in perchlorates, where our DFT code's match a calculation with all the electrons."}, "notes": ["A Bader charge is not an oxidation state: in a salt it's usually smaller, and in an alloy it also counts how the atoms share the space.", "Our own script averages the atoms' charges, and gives any maximum of the density on a bond between two like atoms of a non-metal or metalloid to those atoms.", "Electrons between the atoms, as in an electride, count as an atom's unless the density has a maximum there."], "values": {"mean_charges_e": {"Mg": 1.6, "Ru": -1.21, "Ge": -0.39}, "mean_basin_volumes_Å3": {"Mg": 5.4, "Ru": 22.0, "Ge": 18.1}}, "structure": {"cell": {"a": 3.166, "c": 9.089}, "sites": [["Mg", "2a", 0, 0, 0], ["Ru", "2a", 0, 0, 0.317], ["Ge", "2a", 0, 0, 0.6893]], "relaxed_in": "r²SCAN", "starting_structure": "a calculated one from the Alexandria database"}, "ground_state": {"method": "r²SCAN", "program": "our DFT code", "energy_above_hull_meV_per_atom": 44, "magnetic_order": "none"}, "notes_on_the_results": {"notes": ["The remaining notes are on the crystal's structure and ground state.", "The crystal lies 44 meV per atom above another structure of this formula, one from OQMD in space group P4/nmm."]}, "run_times": {"this_property": ["Our DFT code, r²SCAN single point with Bader charges (3 atoms, 4,608 k-points): 16 s on 4 vCPUs (AMD EPYC)."]}}